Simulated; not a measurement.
{"formula": "Co8RhS8", "space_group": "Fm-3m", "property": "shifts of the vibrations at Γ with pressure", "method": {"name": "harmonic modes at Γ, from force constants by displacements in r²SCAN, in cells with 2% less and more volume, with the shape and atoms relaxed, in the same magnetic order", "program": "The DFT code, with our own scripts for the modes and their slopes", "known_error": "In our only test on a metal, Sb, the slope was nearly twice the measured one, while in 14 insulators without moments, half of 62 measured slopes, all under 10 cm⁻¹ per GPa, were met within 0.4."}, "notes": ["A Grüneisen parameter is −d ln ν/d ln V, and a slope is that times the frequency over the bulk modulus, both at zero pressure and 0 K.", "In our tests, two codes' Grüneisen parameters differed by up to 0.15 for lines above 170 cm⁻¹, and mostly by up to 0.4 for those from 90 to 150, and none under 90 was compared. For a line near 90 cm⁻¹ that pressure softens fast, they were −5.9 and −4.4.", "In our tests on 20 non-magnetic metals in r²SCAN, 1.5 times the k-points along each axis changed the highest line's Grüneisen parameter by 3% or less in 18, and by 10 and 14% in the other two.", "The magnetic order lowers the symmetry, and so splits some lines. Their means are given.", "The k-points can move a metal's low modes far: in our tests a denser mesh raised one by half in one metal, and made a large imaginary one real in another.", "The remaining notes are on the crystal's structure and ground state.", "r²SCAN puts the magnetic metals Cr, Fe and Co too low in energy beside many of their compounds, so this crystal's energy above the hull may be too high."], "caution": "Some of these results are doubtful; see the notes after them.", "values": {"highest_mode_slope_cm-1_per_GPa": 8.2, "highest_mode_gruneisen_parameter": 2.06, "least_gruneisen_parameter_of_modes_from_50_cm-1": null, "modes": [{"frequency_cm-1": 137, "symmetry": "T1g", "allowed_in": "neither Raman nor infrared", "gruneisen_parameter": 0.9, "slope_cm-1_per_GPa": 1.1, "kinetic_energy_and_motion": "Co 68%, S 32%"}, {"frequency_cm-1": 154, "symmetry": "T2g", "allowed_in": "Raman", "gruneisen_parameter": 0.8, "slope_cm-1_per_GPa": 1.1, "kinetic_energy_and_motion": "Co 68%, S 32%"}, {"frequency_cm-1": 161, "symmetry": "T1u", "allowed_in": "infrared", "gruneisen_parameter": 1.1, "slope_cm-1_per_GPa": 1.6, "kinetic_energy_and_motion": "Rh 55%, Co 28%, S 17%"}, {"frequency_cm-1": 210, "symmetry": "Eu", "allowed_in": "neither Raman nor infrared", "gruneisen_parameter": 1.35, "slope_cm-1_per_GPa": 2.5, "kinetic_energy_and_motion": "Co 100%"}, {"frequency_cm-1": 217, "symmetry": "A2u", "allowed_in": "neither Raman nor infrared", "gruneisen_parameter": 3.12, "slope_cm-1_per_GPa": 6.0, "kinetic_energy_and_motion": "Co 100%"}, {"frequency_cm-1": 224, "symmetry": "T1u", "allowed_in": "infrared", "gruneisen_parameter": 1.86, "slope_cm-1_per_GPa": 3.7, "kinetic_energy_and_motion": "Co 51%, Rh 30%, S 19%"}, {"frequency_cm-1": 227, "symmetry": "Eg", "allowed_in": "Raman", "gruneisen_parameter": 1.66, "slope_cm-1_per_GPa": 3.3, "kinetic_energy_and_motion": "Co 70%, S 30%"}, {"frequency_cm-1": 236, "symmetry": "T2u", "allowed_in": "neither Raman nor infrared", "gruneisen_parameter": 0.79, "slope_cm-1_per_GPa": 1.6, "kinetic_energy_and_motion": "Co 67%, S 33%"}, {"frequency_cm-1": 260, "symmetry": "T2g", "allowed_in": "Raman", "gruneisen_parameter": 1.38, "slope_cm-1_per_GPa": 3.2, "kinetic_energy_and_motion": "Co 91%"}, {"frequency_cm-1": 290, "symmetry": "A1g", "allowed_in": "Raman", "gruneisen_parameter": 1.35, "slope_cm-1_per_GPa": 3.5, "kinetic_energy_and_motion": "Co 98%"}, {"frequency_cm-1": 333, "symmetry": "T1g", "allowed_in": "neither Raman nor infrared", "gruneisen_parameter": 1.26, "slope_cm-1_per_GPa": 3.7, "kinetic_energy_and_motion": "S 68%, Co 32%; stretches Co–S"}, {"frequency_cm-1": 341, "symmetry": "T2g", "allowed_in": "Raman", "gruneisen_parameter": null, "slope_cm-1_per_GPa": null, "kinetic_energy_and_motion": "S 93%; stretches Co–S"}, {"frequency_cm-1": 356, "symmetry": "T2u", "allowed_in": "neither Raman nor infrared", "gruneisen_parameter": 1.42, "slope_cm-1_per_GPa": 4.5, "kinetic_energy_and_motion": "S 67%, Co 33%; stretches Co–S"}, {"frequency_cm-1": 380, "symmetry": "T1u", "allowed_in": "infrared", "gruneisen_parameter": 1.51, "slope_cm-1_per_GPa": 5.1, "kinetic_energy_and_motion": "S 86%; stretches Co–S"}, {"frequency_cm-1": 404, "symmetry": "T2g", "allowed_in": "Raman", "gruneisen_parameter": 1.99, "slope_cm-1_per_GPa": 7.1, "kinetic_energy_and_motion": "S 66%, Co 34%; stretches Co–S"}, {"frequency_cm-1": 417, "symmetry": "Eg", "allowed_in": "Raman", "gruneisen_parameter": 1.74, "slope_cm-1_per_GPa": 6.4, "kinetic_energy_and_motion": "S 70%, Co 30%; stretches Co–S"}, {"frequency_cm-1": 418, "symmetry": "T1u", "allowed_in": "infrared", "gruneisen_parameter": 2.07, "slope_cm-1_per_GPa": 7.6, "kinetic_energy_and_motion": "S 66%, Co 33%; stretches Co–S"}, {"frequency_cm-1": 424, "symmetry": "T1u", "allowed_in": "infrared", "gruneisen_parameter": 1.89, "slope_cm-1_per_GPa": 7.1, "kinetic_energy_and_motion": "S 81%, Co 19%; stretches Co–S"}, {"frequency_cm-1": 452, "symmetry": "A1g", "allowed_in": "Raman", "gruneisen_parameter": 2.06, "slope_cm-1_per_GPa": 8.2, "kinetic_energy_and_motion": "S 98%; stretches Co–S"}], "bulk_modulus_GPa": 113}, "structure": {"cell": {"a": 9.83}, "sites": [["Co", "32f", 0.3739, 0.3739, 0.3739], ["Rh", "4a", 0, 0, 0], ["S", "8c", 0.25, 0.25, 0.25], ["S", "24e", 0.2438, 0, 0]], "relaxed_in": "r²SCAN", "starting_structure": "a calculated one from the Materials Project"}, "ground_state": {"method": "r²SCAN", "program": "dft", "energy_above_hull_meV_per_atom": 12, "magnetic_order": "antiferromagnetic", "kind_of_order_is_decided_in_this_method": false}, "notes_on_the_results": {"notes": ["The line at 341 cm⁻¹ moves too unevenly on the two sides to have a single slope. Squeezing and stretching give Grüneisen parameters of 2.95 and 1.56. Any other figure for such a line is the mean of the two sides', and counts as no value.", "If it's really a metal, free electrons largely hide the infrared lines.", "A separate calculation of its harmonic spectrum, by frozen waves, found no imaginary mode at its own wavevectors.", "The remaining notes are on the crystal's structure and ground state.", "The magnetic order is undecided, since the lowest states are too close to rank with confidence. DFT often gives a metal weak moments that the real one lacks, so this one's may not be real."]}, "run_times": {"this_property": ["r²SCAN relaxation in a fixed cell, 6 runs (17 atoms, 7×7×7 k-mesh, spin-polarised): from 70 s (2 steps) to 2.6 min (3 steps) on 16 vCPUs (Intel Xeon), summing to 10 min.", "r²SCAN finite-difference Γ-point phonons with their ground state, with its SCF unconverged (17 atoms, 7×7×7 k-mesh, spin-polarised): 2.3 h on 16 vCPUs (Intel Xeon).", "r²SCAN finite-difference Γ-point phonons with their ground state, 3 runs (17 atoms, 7×7×7 k-mesh, spin-polarised): 2.0 to 3.5 h each on 16 vCPUs (Intel Xeon), summing to 8.0 h.", "Together these used 168 vCPU-hours."]}}